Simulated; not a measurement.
{"formula": "CaNiSi3", "space_group": "I4mm", "property": "Bader charges", "method": {"name": "r²SCAN, with Bader's analysis of the density", "program": "our DFT code", "known_error": "In our tests on over 100 crystals, our DFT code's and VASP's mean charges of an element differed by 0.01 e in the median, and by about 0.3 e at most, in perchlorates, where our DFT code's match a calculation with all the electrons."}, "notes": ["Sites are numbered by element in the order of the structure's list, and are given only where an element's atoms differ by 0.05 e or more.", "A Bader charge is not an oxidation state: in a salt it's usually smaller, and in an alloy it also counts how the atoms share the space.", "Our own script averages the atoms' charges, and gives any maximum of the density on a bond between two like atoms of a non-metal or metalloid to those atoms.", "Electrons between the atoms, as in an electride, count as an atom's unless the density has a maximum there."], "values": {"mean_charges_e": {"Ca": 1.37, "Ni": -0.9, "Si": -0.16}, "charges_of_unlike_sites_e": {"Si1": -0.47, "Si2": 0.0}, "mean_basin_volumes_Å3": {"Ca": 12.6, "Ni": 15.8, "Si": 17.1}}, "structure": {"cell": {"a": 4.061, "c": 9.659}, "sites": [["Ca", "2a", 0, 0, 0], ["Ni", "2a", 0, 0, 0.3564], ["Si", "2a", 0, 0, 0.591], ["Si", "4b", 0, 0.5, 0.2476]], "relaxed_in": "r²SCAN", "starting_structure": "a calculated one from the Alexandria database"}, "ground_state": {"method": "r²SCAN", "program": "our DFT code", "energy_above_hull_meV_per_atom": 13, "magnetic_order": "none"}, "run_times": {"this_property": ["Our DFT code, r²SCAN single point with Bader charges (5 atoms, 1,125 k-points): 16 s on 4 vCPUs (AMD EPYC)."]}}